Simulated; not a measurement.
{"formula": "NaCO2Cl", "space_group": "C2/m", "property": "orbital make-up of the electronic states", "method": {"name": "r²SCAN, with Löwdin's projections of the states", "program": "our DFT code", "known_error": "In our tests on 61 crystals, our DFT code and VASP agreed within 0.05 eV on a centre and 1 point on a share nine times in ten, but another choice of orbitals often changes a share by 10 to 60% of itself, and typically moves a centre by 0.1 eV, or by 0.3 for an early metal's d and 0.7 for a metal's p."}, "notes": ["Our DFT code projects the states on free atoms' orbitals, made orthogonal by Löwdin's method, and our own script averages over energy, so counts and shares are approximate.", "A shell's centre is the mean energy of the middle 80% of its filled states, over all its element's atoms, and its marks are the means around their 10% and 90% points. Its count includes its share of the bonds, so a formally empty shell has one too.", "What a shell has below the lowest energy that is counted, as in the 2s bands of N, O and F, is left out, so its count can be short.", "Energies are from the valence-band top, and states are counted down to −12 eV. A shell may have gaps between its marks, so its centre is a mean and needn't be a level. Weight in a distant band can pull a mark far out, and the centre too.", "The shares of the highest filled and the lowest empty state are means over any states that are degenerate with them. Those within 0.3 eV can differ, since a flatter band nearby can outweigh that state.", "The remaining notes are on the crystal's structure and ground state.", "The gap in r²SCAN is typically 20 to 30% too narrow, by our tests."], "caution": "Some of these results are doubtful; see the notes after them.", "values": {"filled_shells": {"C 2p": {"electrons_per_atom": 1.7, "centre_eV": -6.65, "lower_mark_eV": -7.0, "upper_mark_eV": -6.3}, "O 2p": {"electrons_per_atom": 4.5, "centre_eV": -5.21, "lower_mark_eV": -7.9, "upper_mark_eV": -2.8}, "Cl 3p": {"electrons_per_atom": 5.8, "centre_eV": -0.48, "lower_mark_eV": -1.1, "upper_mark_eV": -0.1}}, "shares_within_0.3_eV_of_the_valence_band_top_percent": {"Cl 3p": 98, "O 2p": 1, "the rest": 1}, "shares_within_0.3_eV_of_the_conduction_band_bottom_percent": {"O 2p": 4, "Cl 3p": 1, "C 2p": 1, "the rest": 95}, "shares_of_the_highest_filled_state_percent": {"Cl 3p": 99}, "shares_of_the_lowest_empty_state_percent": {"O 2p": 3, "the rest": 97}}, "structure": {"cell": {"a": 5.437, "b": 5.514, "c": 6.716, "beta": 113.91}, "sites": [["Na", "2a", 0, 0, 0], ["C", "2c", 0, 0, 0.5], ["O", "4i", 0.1358, 0, 0.4041], ["Cl", "2b", 0, 0.5, 0]], "relaxed_in": "r²SCAN", "starting_structure": "a calculated one from the Alexandria database"}, "ground_state": {"method": "r²SCAN", "program": "our DFT code", "energy_above_hull_meV_per_atom": 39, "magnetic_order": "none"}, "notes_on_the_results": {"notes": ["The rest of the states lies in shells that aren't named, such as most elements' outer s, or in no orbital, as between the atoms. At the conduction-band bottom it is so large that the named shells are a poor description. Most metals' empty p shells aren't projected on, so their neighbours' counts and shares take in part of that weight."]}, "run_times": {"this_property": ["Our DFT code, r²SCAN single point with density of states (5 atoms, 196 k-points, 2,025-point k-mesh for the density of states): 5 s on 16 vCPUs (Intel Xeon)."]}}